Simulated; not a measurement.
{"formula": "Y2MgZn2", "space_group": "P4/mbm", "property": "electric field gradients and quadrupole couplings", "method": {"name": "r²SCAN", "program": "dft", "known_error": "In our tests on 74 crystals, 83 quadrupole couplings of various elements lay typically 10% from the measured ones, and within 25% four times in five, though small ones can be far off."}, "notes": ["The gradients are for atoms at rest. Vzz is the tensor's principal value of largest size. A coupling is the size of eQVzz/h, for the isotope's tabulated quadrupole moment Q (Stone, IAEA, INDC(NDS)-0833, 2021)."], "caution": "Some of these results are doubtful; see the notes after them.", "values": {"sites": {"Y": {"Vzz_1e21_V_per_m2": -4.93, "asymmetry": 0.8}, "Mg": {"Vzz_1e21_V_per_m2": 1.03, "asymmetry": 0.0, "isotope": "25Mg", "quadrupole_coupling_size_MHz": 4.94, "highest_NQR_line_MHz": 1.48}, "Zn": {"Vzz_1e21_V_per_m2": -1.86, "asymmetry": 0.06, "Vzz_axis": "at right angles to c (towards a neighbouring Zn)", "isotope": "67Zn", "quadrupole_coupling_size_MHz": 5.5, "highest_NQR_line_MHz": 1.65}}}, "structure": {"cell": {"a": 7.694, "c": 3.931}, "sites": [["Y", "4g", 0.1695, 0.6695, 0], ["Mg", "2b", 0, 0, 0.5], ["Zn", "4h", 0.3753, 0.8753, 0.5]], "relaxed_in": "r²SCAN", "starting_structure": "a calculated one from the Alexandria database"}, "ground_state": {"method": "r²SCAN", "program": "dft", "energy_above_hull_meV_per_atom": 5, "magnetic_order": "none"}, "notes_on_the_results": {"notes": ["Among the atoms of Zn, Vzz lies along 2 different directions.", "At Y and Mg, a coarser mesh of k-points may change the gradient by up to a quarter, or by 0.04 × 10²¹ V/m² where it is small.", "Where the asymmetry is near 1, Vzz's sign and axis say little."]}, "run_times": {"this_property": ["r²SCAN single point with electric field gradients (10 atoms, 1,782 k-points): 18 s on 16 vCPUs (AMD EPYC).", "r²SCAN single point with electric field gradients (10 atoms, 784 k-points): 27 s on 4 vCPUs (AMD EPYC).", "Together these used 6.6 vCPU-minutes."]}}